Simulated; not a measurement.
{"formula": "Sm2CdGe2", "space_group": "P4/mbm", "property": "electric field gradients and quadrupole couplings", "method": {"name": "r²SCAN", "program": "our DFT code", "known_error": "In our tests on 74 crystals, 83 quadrupole couplings of various elements lay typically 10% from the measured ones, and within 25% four times in five, though small ones can be far off."}, "notes": ["The gradients are for atoms at rest. Vzz is the tensor's principal value of largest size. A coupling is the size of eQVzz/h, for the isotope's tabulated quadrupole moment Q (Stone, IAEA, INDC(NDS)-0833, 2021).", "In our tests on five metals of lanthanides with 4f in the core, each relaxed in both codes, our DFT code's and VASP's gradients at atoms other than the lanthanide and Pt differed by up to a quarter, and small ones and their asymmetries by more.", "Any hyperfine field from the 4f moments of Sm is left out.", "The remaining notes are on the crystal's structure and ground state.", "Sm is calculated as trivalent, with its 4f electrons held in the core, so their moment and levels are left out. Its PAW file is pslibrary's, regenerated with an added f projector that was set by agreement with VASP."], "caution": "Some of these results are doubtful; see the notes after them.", "structure": {"cell": {"a": 7.404, "c": 4.279}, "sites": [["Sm", "4g", 0.1794, 0.6794, 0], ["Cd", "2b", 0, 0, 0.5], ["Ge", "4h", 0.3804, 0.8804, 0.5]], "relaxed_in": "r²SCAN", "starting_structure": "a calculated one from the Materials Project"}, "values": {"sites": {"Sm": {"Vzz_1e21_V_per_m2": null}, "Cd": {"Vzz_1e21_V_per_m2": -3.69, "asymmetry": 0.0}, "Ge": {"Vzz_1e21_V_per_m2": -11.3, "asymmetry": 0.34, "Vzz_axis": "along c", "isotope": "73Ge", "quadrupole_coupling_size_MHz": 53.6, "highest_NQR_line_MHz": 8.86}}}, "ground_state": {"method": "r²SCAN", "program": "our DFT code", "energy_above_hull_meV_per_atom": 0, "magnetic_order_without_4f_moments": "none"}, "notes_on_the_results": {"notes": ["In 10²¹ V/m², Vzz comes out as +7.22 (asymmetry 0.90) at Sm. That isn't given as a value, since the 4f electrons are frozen as a round shell, which leaves out their own gradient.", "By Löwdin's projections, Ge's p orbital along the axis of Vzz holds 1.18 electrons, and the two across it 1.03 each on average. These counts move charge from anions to cations, so they compare only between sites with like neighbours, and to about 0.03 electron. In our tests an imbalance of under 0.2 electron followed the gradient poorly.", "At Cd, a coarser mesh of k-points may change the gradient by up to a quarter, or by 0.04 × 10²¹ V/m² where it is small.", "Where the asymmetry is near 1, Vzz's sign and axis say little."]}, "run_times": {"this_property": ["Our DFT code, r²SCAN single point with electric field gradients (10 atoms, 1,664 k-points): 16 s on 16 vCPUs (AMD EPYC).", "Our DFT code, r²SCAN single point with electric field gradients (10 atoms, 784 k-points): 31 s on 4 vCPUs (AMD EPYC).", "Our DFT code, r²SCAN single point (10 atoms, 384 k-points): 32 s on 4 vCPUs (AMD EPYC).", "Together these used 8.5 vCPU-minutes."]}}